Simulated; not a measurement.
{"formula": "CsLiCN2", "space_group": "P2/c", "property": "point defect", "of": {"defect": "interstitial N"}, "method": {"name": "r²SCAN supercell at one k-point, searched from several starting structures in PBEsol, corrected for its size, and set against HSE06's band edges", "program": "VASP 6.6.1, with our DFT code for the band edges and the permittivity, and pydefect 0.10.1 for the correction"}, "notes": ["Charges from +1 to −3 were calculated, in a supercell of 60 atoms whose images lie 10.2 Å apart. There, at one mean-value k-point, away from Γ, VASP relaxed 16 defect structures with PBEsol, and then, with r²SCAN, the best at each charge that the defect held. A relaxation stops, often at its first step in the second functional, once it is predicted to gain under 4 meV more in the first or 8 meV in the second, and that gain is counted. One that runs out of steps may have up to 50 meV left. The size correction (after Kumagai and Oba) uses a static permittivity of 9 to 49 by axis.", "Each charge's spin was chosen at a k-point that splits degenerate levels, and in PBEsol unless another came close there, so a higher one may be the true one. Only its likeliest places were calculated, so a lower one may have been missed. Only the nearest neighbours are listed, so longer bonds may be left out.", "The remaining notes are on the crystal's structure and ground state.", "The gap in r²SCAN is typically 20 to 30% too narrow, by our tests."], "caution": "Some of these results are doubtful; see the notes after them.", "structure": {"cell": {"a": 6.224, "b": 4.709, "c": 5.969, "beta": 112.86}, "sites": [["Cs", "2e", 0, 0.2414, 0.25], ["Li", "2f", 0.5, 0.9938, 0.25], ["C", "2b", 0.5, 0.5, 0], ["N", "4g", 0.377, 0.2849, 0.9515]], "relaxed_in": "r²SCAN", "starting_structure": "a calculated one from the Alexandria database"}, "values": {"stable_charges": null, "transition_levels": null, "formation_energy_with_fermi_level_at_valence_band_top_eV": null, "formation_energy_with_fermi_level_in_mid_gap_eV": null}, "ground_state": {"method": "r²SCAN", "program": "our DFT code", "energy_above_hull_meV_per_atom": 51, "magnetic_order": "none"}, "notes_on_the_results": {"notes": ["The band edges are HSE06's, by our DFT code, 4.0 eV apart. Aligned by the mean electrostatic potential, HSE06's valence-band top lies 0.50 eV below r²SCAN's, and its conduction-band bottom 0.13 eV above r²SCAN's, whose gap is 3.38 eV with the supercell's settings. Unless it is said below, a deep level stays put while those edges move, so its depth changes by that edge's shift.", "The defect's levels aren't settled, since at a charge of −3 the whole cell rearranged. Started from the same rearrangement, the perfect supercell gains nothing that matters in PBEsol, so the rearrangement is the defect's own, and reaches too far for this cell.", "The study goes on without counting those runs of the defect, so none of the numbers below is settled. As the Fermi level rises through the gap, the defect's charge goes from +1 to 0, then −1. (+1/0) lies 1.61 eV above the valence-band top and 2.41 eV below the conduction-band bottom. (0/−1) lies 2.76 eV above the valence-band top and 1.25 eV below the conduction-band bottom.", "At a charge of −1, it has 1 N at 1.36 Å. At a charge of 0, with one unpaired electron and 88% of the atoms' spin on two N, it has 1 N at 1.18 Å, and one C atom has moved 1.7 Å away from it. At a charge of +1, it has 1 N at 1.11 Å, and one C atom has moved 1.7 Å away from it.", "Formation energy, not settled: 3.43 eV with the Fermi level in mid-gap (1.82 eV at the valence-band top and 2.18 eV at the conduction-band bottom), under the conditions of growth that favour the defect most, with a chemical potential, counted from the element at 0 K, of −1.03 eV for N, in equilibrium with N₂ gas at 1000 K and 1 bar. Under the conditions that favour it least, it costs 0.34 eV more. These energies put the crystal 51 meV per atom above its competing phases of other formulas, so it is taken as level with them, which narrows the chemical potentials' range or fixes them.", "At a charge of +1 the defect can capture an electron from the conduction-band bottom, which frees 2.41 eV. Its luminescence isn't settled, since its levels aren't, so these numbers are only for information. The atoms then move, by 5.3 amu^½ Å in mass-weighted distance, and give 1.66 eV to phonons, so the emission peaks at 0.75 eV. Of that relaxation, 0.53 eV is the correction for the cell's size, mostly for the ions' polarisation beyond it. The motion and its forces are only those within the cell. By the forces that set off that motion, the phonons' mean energy is 134 meV, and so the Huang–Rhys factor is 12. That makes the band 1.11 eV wide at half its height in the cold, and 1.12 eV at 300 K. The two states' parabolas cross 0.08 eV up, which is the classical barrier to capture without light. Any error in HSE06's gap passes into these energies.", "At a charge of −3 at least one starting structure didn't settle, or rearranged the whole cell, and is left out.", "These further numbers aren't settled. Another state at a charge of −3 isn't counted, since the whole cell rearranged. If it is counted, then by r²SCAN's own states, at +1, 0, −1, −2 and −3, (−1/−3) lies 0.22 eV below the conduction-band bottom."], "on_the_method": {"known_error": "This sort of defect wasn't checked systematically, but donors' levels deeper than 0.1 eV were 0.4 eV from measured ones on average, and anion vacancies' 0.6 eV; formation energies were 0.5 eV off for Schottky and Frenkel pairs, nearly all in halides, and a like calculation of neutral oxygen vacancies was 0.8 eV off."}}, "run_times": {"this_property": ["Our DFT code, r²SCAN single point (10 atoms, 60 k-points): 9 s on 4 vCPUs (Intel Xeon).", "Our DFT code, HSE06 single point with band energies (10 atoms, 36 k-points, bands at 5 k-points): 46 s on 16 vCPUs (Intel Xeon).", "Our DFT code, r²SCAN single point with band energies (10 atoms, 126 k-points, bands at 4 k-points): 10 s on 4 vCPUs (Intel Xeon).", "Our DFT code, r²SCAN DFPT Γ-point phonons, permittivity and Born charges with their ground state (10 atoms, 60 k-points, further k-points of its own for the field's response): 19 s on 16 vCPUs (Intel Xeon).", "pydefect, finite-size charge corrections, 23 runs: 2 to 4 s each on 4 vCPUs (AMD EPYC), summing to 60 s.", "Its runs, timed or not, include those on the perfect crystal, and any on an element, but not those behind its hull of competing phases."]}}